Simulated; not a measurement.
{"series": "Core levels after a step on several surfaces: Zr(NMe₂)₄ binds at X–H and loses NMe₂ as HNMe₂", "what_changes": "the surface", "about": "These values are gathered from the members' own records, and the series may have further members that aren't given here. A pair of members is compared in the methods that have both. The methods disagree on it if two put it in opposite orders, each by more than any stated margin, and it's otherwise too close to tell if one is within that margin. Signs are counted likewise. A percentage is null where the mean size is within the margin. Agreement between methods doesn't show that they're right.", "quantities": [{"quantity": "Zr 3d5/2 binding energy from the clean face's vacuum level, in eV", "methods_and_checks": ["Plane-wave PAW DFT in VASP 6.6.1, as the difference of total energies with and without a core hole, corrected on a surface for the hole's periodic images. Each functional takes the same structure, which r²SCAN+rVV10 in our DFT code relaxed, mostly from a learned potential's proposal. Each element's binding energies are tied to one measured line, so the functionals' agreement on their size shows little, and it's their changes between members that test them. The runs have a frozen core, and on our test molecules r²SCAN's 2p shifts of Al, Si, P and S were on average 6 to 7% larger than all-electron PySCF's, by up to 0.6 eV, and some metals' were off by as large a share or more. A small shift whose initial- and final-state parts nearly cancel can be off by a larger one. A member with unlike atoms of an element gives the sort that its note names. Unless the quantity names an element, that atom can be of another element from one member to the next, as the one that binds comes first. Outside metals each face has its own zero, its vacuum level, so a change of binding energy between faces includes that of their potentials, and spectra wouldn't show it as it stands. Members can differ in their site and coverage, and their own records have the known errors."], "members": [{"member": "Ge(100)-(2×1), with one H on each dimer atom", "note": "3d5/2 of Zr in C6H18N3Zr, bonded to 3 N, and to Ge of the surface; its sort is unchecked against measurements", "r²SCAN": 185.09, "HSE06": 185.02, "PBEsol": 184.81}, {"member": "Ge(100)-(2×1), with one OH and one H on each dimer, and every OH on the same side of the row", "note": "3d5/2 of Zr in C6H18N3Zr, bonded to 3 N, and to O of the surface; its sort is unchecked against measurements", "r²SCAN": 185.08, "HSE06": 185.08, "PBEsol": 184.77}, {"member": "Si(100)-(2×1), with one H on each dimer atom", "note": "3d5/2 of Zr in C6H18N3Zr, bonded to 3 N, and to Si of the surface; its sort is unchecked against measurements", "r²SCAN": 185.1, "HSE06": 185.04, "PBEsol": 184.84}, {"member": "Si₀.₅Ge₀.₅(100)-(2×1), with one H on each dimer atom", "note": "3d5/2 of Zr in C6H18N3Zr, bonded to 3 N, and to Si of the surface; its sort is unchecked against measurements", "r²SCAN": 185.05, "HSE06": 184.99, "PBEsol": 184.78}, {"member": "amorphous HfO₂ with 6.7 OH per nm²", "note": "3d5/2 of Zr in C6H18N3Zr, bonded to 3 N, and to 3 O of the surface; its sort is unchecked against measurements", "r²SCAN": 184.93, "HSE06": 184.93, "PBEsol": 184.58}, {"member": "amorphous Ta₂O₅ with 4.7 OH per nm²", "note": "3d5/2 of Zr in C6H18N3Zr, bonded to 3 N, and to 2 O of the surface; its own record has a doubt; its sort is unchecked against measurements", "r²SCAN": 185.32, "HSE06": 185.35, "PBEsol": 185.01}, {"member": "chlorinated α-Al₂O₃(0001), with 5.1 terminal Cl and 5.1 bridging OH per nm²", "note": "3d5/2 of Zr in C6H18N3Zr, bonded to 3 N, and to O and Cl of the surface; its sort is unchecked against measurements", "r²SCAN": 188.57, "HSE06": 188.58, "PBEsol": 188.12}, {"member": "hydroxylated anatase TiO₂(001), with 4.7 terminal OH per nm²", "note": "3d5/2 of Zr in C6H18N3Zr, bonded to 3 N, and to 3 O of the surface; its own record has a doubt; its sort is unchecked against measurements", "r²SCAN": 186.63, "HSE06": 186.69, "PBEsol": 186.27}, {"member": "hydroxylated hexagonal La₂O₃(0001), with 10.0 OH per nm²", "note": "3d5/2 of Zr in C6H18N3Zr, bonded to 3 N, and to 3 O of the surface; its own record has a doubt; its sort is unchecked against measurements. Its energy was slow to settle, as La₂O₃'s is without a hole too.", "r²SCAN": 183.95, "HSE06": 183.94, "PBEsol": 183.6}, {"member": "hydroxylated monoclinic HfO₂(-111), with 2.3 terminal OH and 2.3 bridging OH per nm²", "note": "3d5/2 of Zr in C6H18N3Zr, bonded to 3 N, and to 2 O of the surface; its sort is unchecked against measurements", "r²SCAN": 185.75, "HSE06": 185.76, "PBEsol": 185.45}, {"member": "hydroxylated monoclinic HfO₂(-111), with 2.3 terminal OH, 2.3 bridging OH and 2.3 H₂O per nm²", "note": "3d5/2 of Zr in C6H18N3Zr, bonded to 3 N, and to 2 O of the surface; its own record has a doubt; its sort is unchecked against measurements", "r²SCAN": 185.92, "HSE06": 185.95, "PBEsol": 185.58}, {"member": "hydroxylated monoclinic ZrO₂(-111), with 4.5 bridging OH per nm²", "note": "3d5/2 of Zr in C6H18N3Zr, bonded to 3 N, and to 2 O of the surface; its sort is unchecked against measurements", "r²SCAN": 185.26, "HSE06": 185.26, "PBEsol": 184.99}, {"member": "hydroxylated monoclinic ZrO₂(001), with 7.5 bridging OH per nm²", "note": "3d5/2 of Zr in C6H18N3Zr, bonded to 3 N, and to 3 O of the surface; its own record has a doubt; its sort is unchecked against measurements", "r²SCAN": 185.64, "HSE06": 185.65, "PBEsol": 185.3}, {"member": "hydroxylated wurtzite ZnO(0001), with 5.6 bridging OH per nm²", "note": "3d5/2 of Zr in C6H18N3Zr, bonded to 3 N, and to 2 O of the surface; its own record has a doubt; its sort is unchecked against measurements", "r²SCAN": 183.74, "HSE06": 183.69, "PBEsol": 183.51}, {"member": "hydroxylated wurtzite ZnO(10-10), with 3.0 terminal OH, 3.0 bridging OH and 3.0 H₂O per nm²", "note": "3d5/2 of Zr in C6H18N3Zr, bonded to 3 N, and to 2 O of the surface; its sort is unchecked against measurements", "r²SCAN": 185.07, "HSE06": 185.14, "PBEsol": 184.71}, {"member": "hydroxylated α-Al₂O₃(0001), with 15.3 bridging OH per nm²", "note": "3d5/2 of Zr in C6H18N3Zr, bonded to 3 N, and to 3 O of the surface; its sort is unchecked against measurements", "r²SCAN": 184.56, "HSE06": 184.56, "PBEsol": 184.24}, {"member": "hydroxylated β-Ga₂O₃(010), with 5.8 terminal OH and 5.8 bridging OH per nm²", "note": "3d5/2 of Zr in C6H18N3Zr, bonded to 3 N, and to 4 O of the surface; its own record has a doubt; its sort is unchecked against measurements", "r²SCAN": 185.66, "HSE06": 185.69, "PBEsol": 185.27}, {"member": "α-cristobalite SiO₂(101) with 4.9 NH₂ per nm²", "note": "3d5/2 of Zr in C6H18N3Zr, bonded to 3 N, and to 2 N of the surface; its sort is unchecked against measurements", "r²SCAN": 184.71, "HSE06": 184.72, "PBEsol": 184.4}, {"member": "α-cristobalite SiO₂(101) with 4.9 single silanols per nm²", "note": "3d5/2 of Zr in C6H18N3Zr, bonded to 3 N, and to 2 O of the surface; its sort is unchecked against measurements", "r²SCAN": 186.16, "HSE06": 186.18, "PBEsol": 185.85}, {"member": "β-Si₃N₄(0001) with 6.0 NH₂ and 6.0 NH per nm²", "note": "3d5/2 of Zr in C6H18N3Zr, bonded to 3 N, and to 2 N of the surface; its sort is unchecked against measurements", "r²SCAN": 184.18, "HSE06": 184.18, "PBEsol": 183.86}], "agreement": {"margin": 0.1, "all methods": {"on_each_member's_sign": {"agree": 20, "disagree": 0}, "on_each_pair's_order": {"agree": 174, "disagree": 0, "too_close_to_tell": 16}}, "HSE06 against r²SCAN": {"on_each_member's_sign": {"agree": 20, "disagree": 0}, "on_each_pair's_order": {"agree": 175, "disagree": 0, "too_close_to_tell": 15}, "mean_difference": 0.0015, "mean_absolute_difference_as_percent_of_the_mean_size": 0.0, "mean_absolute_difference_in_changes_between_members_as_percent_of_their_mean_size": 3.8}, "PBEsol against r²SCAN": {"on_each_member's_sign": {"agree": 20, "disagree": 0}, "on_each_pair's_order": {"agree": 176, "disagree": 0, "too_close_to_tell": 14}, "mean_difference": -0.321, "mean_absolute_difference_as_percent_of_the_mean_size": 0.2, "mean_absolute_difference_in_changes_between_members_as_percent_of_their_mean_size": 5.0}}}, {"quantity": "N 1s binding energy from the clean face's vacuum level, in eV", "methods_and_checks": ["Plane-wave PAW DFT in VASP 6.6.1, as the difference of total energies with and without a core hole, corrected on a surface for the hole's periodic images. Each functional takes the same structure, which r²SCAN+rVV10 in our DFT code relaxed, mostly from a learned potential's proposal. Each element's binding energies are tied to one measured line, so the functionals' agreement on their size shows little, and it's their changes between members that test them. The runs have a frozen core, and on our test molecules r²SCAN's 2p shifts of Al, Si, P and S were on average 6 to 7% larger than all-electron PySCF's, by up to 0.6 eV, and some metals' were off by as large a share or more. A small shift whose initial- and final-state parts nearly cancel can be off by a larger one. A member with unlike atoms of an element gives the sort that its note names. Unless the quantity names an element, that atom can be of another element from one member to the next, as the one that binds comes first. Outside metals each face has its own zero, its vacuum level, so a change of binding energy between faces includes that of their potentials, and spectra wouldn't show it as it stands. Members can differ in their site and coverage, and their own records have the known errors."], "members": [{"member": "Ge(100)-(2×1), with one H on each dimer atom", "note": "1s of N in C6H18N3Zr, bonded to 2 C and Zr; its sort is unchecked against measurements", "r²SCAN": 402.9, "HSE06": 402.93, "PBEsol": 403.06}, {"member": "Ge(100)-(2×1), with one OH and one H on each dimer, and every OH on the same side of the row", "note": "1s of N in C6H18N3Zr, bonded to 2 C and Zr; its sort is unchecked against measurements", "r²SCAN": 402.56, "HSE06": 402.61, "PBEsol": 402.71}, {"member": "Si(100)-(2×1), with one H on each dimer atom", "note": "1s of N in C6H18N3Zr, bonded to 2 C and Zr; its sort is unchecked against measurements", "r²SCAN": 402.95, "HSE06": 402.97, "PBEsol": 403.12}, {"member": "Si₀.₅Ge₀.₅(100)-(2×1), with one H on each dimer atom", "note": "1s of N in C6H18N3Zr, bonded to 2 C and Zr; its sort is unchecked against measurements", "r²SCAN": 402.85, "HSE06": 402.86, "PBEsol": 403.01}, {"member": "amorphous HfO₂ with 6.7 OH per nm²", "note": "1s of N in C6H18N3Zr, bonded to 2 C and Zr; its sort is unchecked against measurements", "r²SCAN": 401.83, "HSE06": 401.85, "PBEsol": 401.98}, {"member": "amorphous Ta₂O₅ with 4.7 OH per nm²", "note": "1s of N in C6H18N3Zr, bonded to 2 C and Zr; its own record has a doubt; its sort is unchecked against measurements", "r²SCAN": 402.56, "HSE06": 402.62, "PBEsol": 402.72}, {"member": "chlorinated α-Al₂O₃(0001), with 5.1 terminal Cl and 5.1 bridging OH per nm²", "note": "1s of N in C6H18N3Zr, bonded to 2 C and Zr, and to Al of the surface; its sort is unchecked against measurements", "r²SCAN": 405.82, "HSE06": 405.95, "PBEsol": 405.82}, {"member": "hydroxylated anatase TiO₂(001), with 4.7 terminal OH per nm²", "note": "1s of N in C6H18N3Zr, bonded to 2 C and Zr, and to Ti of the surface; its own record has a doubt; its sort is unchecked against measurements", "r²SCAN": 403.44, "HSE06": 403.59, "PBEsol": 403.55}, {"member": "hydroxylated hexagonal La₂O₃(0001), with 10.0 OH per nm²", "note": "1s of N in C6H18N3Zr, bonded to 2 C and Zr; its own record has a doubt; its sort is unchecked against measurements. Its energy was slow to settle, as La₂O₃'s is without a hole too.", "r²SCAN": 400.93, "HSE06": 400.97, "PBEsol": 401.08}, {"member": "hydroxylated monoclinic HfO₂(-111), with 2.3 terminal OH and 2.3 bridging OH per nm²", "note": "1s of N in C6H18N3Zr, bonded to 2 C and Zr, and to Hf of the surface; its sort is unchecked against measurements", "r²SCAN": 403.03, "HSE06": 403.13, "PBEsol": 403.18}, {"member": "hydroxylated monoclinic HfO₂(-111), with 2.3 terminal OH, 2.3 bridging OH and 2.3 H₂O per nm²", "note": "1s of N in C6H18N3Zr, bonded to 2 C and Zr, and to Hf of the surface; its own record has a doubt; its sort is unchecked against measurements", "r²SCAN": 403.08, "HSE06": 403.18, "PBEsol": 403.22}, {"member": "hydroxylated monoclinic ZrO₂(-111), with 4.5 bridging OH per nm²", "note": "1s of N in C6H18N3Zr, bonded to 2 C and Zr, and to Zr of the surface; its sort is unchecked against measurements", "r²SCAN": 402.61, "HSE06": 402.7, "PBEsol": 402.78}, {"member": "hydroxylated monoclinic ZrO₂(001), with 7.5 bridging OH per nm²", "note": "1s of N in C6H18N3Zr, bonded to 2 C and Zr, and to Zr of the surface; its own record has a doubt; its sort is unchecked against measurements", "r²SCAN": 402.81, "HSE06": 402.91, "PBEsol": 402.95}, {"member": "hydroxylated wurtzite ZnO(0001), with 5.6 bridging OH per nm²", "note": "1s of N in C6H18N3Zr, bonded to 2 C and Zr, and to Zn of the surface; its own record has a doubt; its sort is unchecked against measurements", "r²SCAN": 400.89, "HSE06": 400.9, "PBEsol": 401.11}, {"member": "hydroxylated wurtzite ZnO(10-10), with 3.0 terminal OH, 3.0 bridging OH and 3.0 H₂O per nm²", "note": "1s of N in C6H18N3Zr, bonded to 2 C and Zr; its sort is unchecked against measurements", "r²SCAN": 402.08, "HSE06": 402.17, "PBEsol": 402.23}, {"member": "hydroxylated α-Al₂O₃(0001), with 15.3 bridging OH per nm²", "note": "1s of N in C6H18N3Zr, bonded to 2 C and Zr; its sort is unchecked against measurements", "r²SCAN": 401.38, "HSE06": 401.38, "PBEsol": 401.56}, {"member": "hydroxylated β-Ga₂O₃(010), with 5.8 terminal OH and 5.8 bridging OH per nm²", "note": "1s of N in C6H18N3Zr, bonded to 2 C and Zr, and to Ga of the surface; its own record has a doubt; its sort is unchecked against measurements", "r²SCAN": 402.65, "HSE06": 402.72, "PBEsol": 402.79}, {"member": "α-cristobalite SiO₂(101) with 4.9 NH₂ per nm²", "note": "1s of N in C6H18N3Zr, bonded to 2 C and Zr; its sort is unchecked against measurements", "r²SCAN": 401.85, "HSE06": 401.9, "PBEsol": 402.04}, {"member": "α-cristobalite SiO₂(101) with 4.9 single silanols per nm²", "note": "1s of N in C6H18N3Zr, bonded to 2 C and Zr; its sort is unchecked against measurements", "r²SCAN": 403.13, "HSE06": 403.16, "PBEsol": 403.31}, {"member": "β-Si₃N₄(0001) with 6.0 NH₂ and 6.0 NH per nm²", "note": "1s of N in C6H18N3Zr, bonded to 2 C and Zr; its sort is unchecked against measurements", "r²SCAN": 401.21, "HSE06": 401.24, "PBEsol": 401.39}], "agreement": {"margin": 0.1, "all methods": {"on_each_member's_sign": {"agree": 20, "disagree": 0}, "on_each_pair's_order": {"agree": 171, "disagree": 0, "too_close_to_tell": 19}}, "HSE06 against r²SCAN": {"on_each_member's_sign": {"agree": 20, "disagree": 0}, "on_each_pair's_order": {"agree": 172, "disagree": 0, "too_close_to_tell": 18}, "mean_difference": 0.059, "mean_absolute_difference_as_percent_of_the_mean_size": 0.0, "mean_absolute_difference_in_changes_between_members_as_percent_of_their_mean_size": 4.3}, "PBEsol against r²SCAN": {"on_each_member's_sign": {"agree": 20, "disagree": 0}, "on_each_pair's_order": {"agree": 172, "disagree": 0, "too_close_to_tell": 18}, "mean_difference": 0.153, "mean_absolute_difference_as_percent_of_the_mean_size": 0.0, "mean_absolute_difference_in_changes_between_members_as_percent_of_their_mean_size": 3.4}}}, {"quantity": "C 1s binding energy from the clean face's vacuum level, in eV", "methods_and_checks": ["Plane-wave PAW DFT in VASP 6.6.1, as the difference of total energies with and without a core hole, corrected on a surface for the hole's periodic images. Each functional takes the same structure, which r²SCAN+rVV10 in our DFT code relaxed, mostly from a learned potential's proposal. Each element's binding energies are tied to one measured line, so the functionals' agreement on their size shows little, and it's their changes between members that test them. The runs have a frozen core, and on our test molecules r²SCAN's 2p shifts of Al, Si, P and S were on average 6 to 7% larger than all-electron PySCF's, by up to 0.6 eV, and some metals' were off by as large a share or more. A small shift whose initial- and final-state parts nearly cancel can be off by a larger one. A member with unlike atoms of an element gives the sort that its note names. Unless the quantity names an element, that atom can be of another element from one member to the next, as the one that binds comes first. Outside metals each face has its own zero, its vacuum level, so a change of binding energy between faces includes that of their potentials, and spectra wouldn't show it as it stands. Members can differ in their site and coverage, and their own records have the known errors."], "members": [{"member": "Ge(100)-(2×1), with one H on each dimer atom", "note": "1s of C in C6H18N3Zr, bonded to 3 H and N; its sort is unchecked against measurements", "r²SCAN": 290.95, "HSE06": 290.94, "PBEsol": 290.89}, {"member": "Ge(100)-(2×1), with one OH and one H on each dimer, and every OH on the same side of the row", "note": "1s of C in C6H18N3Zr, bonded to 3 H and N; its sort is unchecked against measurements", "r²SCAN": 290.36, "HSE06": 290.38, "PBEsol": 290.32}, {"member": "Si(100)-(2×1), with one H on each dimer atom", "note": "1s of C in C6H18N3Zr, bonded to 3 H and N; its sort is unchecked against measurements", "r²SCAN": 290.96, "HSE06": 290.97, "PBEsol": 290.93}, {"member": "Si₀.₅Ge₀.₅(100)-(2×1), with one H on each dimer atom", "note": "1s of C in C6H18N3Zr, bonded to 3 H and N; its sort is unchecked against measurements", "r²SCAN": 290.89, "HSE06": 290.89, "PBEsol": 290.85}, {"member": "amorphous HfO₂ with 6.7 OH per nm²", "note": "1s of C in C6H18N3Zr, bonded to 3 H and N; its sort is unchecked against measurements", "r²SCAN": 289.64, "HSE06": 289.67, "PBEsol": 289.58}, {"member": "amorphous Ta₂O₅ with 4.7 OH per nm²", "note": "1s of C in C6H18N3Zr, bonded to 3 H and N; its own record has a doubt; its sort is unchecked against measurements", "r²SCAN": 290.17, "HSE06": 290.21, "PBEsol": 290.1}, {"member": "chlorinated α-Al₂O₃(0001), with 5.1 terminal Cl and 5.1 bridging OH per nm²", "note": "1s of C in C6H18N3Zr, bonded to 3 H and N; its sort is unchecked against measurements", "r²SCAN": 292.42, "HSE06": 292.43, "PBEsol": 292.29}, {"member": "hydroxylated anatase TiO₂(001), with 4.7 terminal OH per nm²", "note": "1s of C in C6H18N3Zr, bonded to 3 H and N; its own record has a doubt; its sort is unchecked against measurements", "r²SCAN": 290.76, "HSE06": 290.83, "PBEsol": 290.66}, {"member": "hydroxylated hexagonal La₂O₃(0001), with 10.0 OH per nm²", "note": "1s of C in C6H18N3Zr, bonded to 3 H and N; its own record has a doubt; its sort is unchecked against measurements. Its energy was slow to settle, as La₂O₃'s is without a hole too.", "r²SCAN": 288.96, "HSE06": 288.98, "PBEsol": 288.9}, {"member": "hydroxylated monoclinic HfO₂(-111), with 2.3 terminal OH and 2.3 bridging OH per nm²", "note": "1s of C in C6H18N3Zr, bonded to 3 H and N; its sort is unchecked against measurements", "r²SCAN": 290.71, "HSE06": 290.74, "PBEsol": 290.68}, {"member": "hydroxylated monoclinic HfO₂(-111), with 2.3 terminal OH, 2.3 bridging OH and 2.3 H₂O per nm²", "note": "1s of C in C6H18N3Zr, bonded to 3 H and N; its own record has a doubt; its sort is unchecked against measurements", "r²SCAN": 290.45, "HSE06": 290.48, "PBEsol": 290.43}, {"member": "hydroxylated monoclinic ZrO₂(-111), with 4.5 bridging OH per nm²", "note": "1s of C in C6H18N3Zr, bonded to 3 H and N; its sort is unchecked against measurements", "r²SCAN": 290.1, "HSE06": 290.13, "PBEsol": 290.05}, {"member": "hydroxylated monoclinic ZrO₂(001), with 7.5 bridging OH per nm²", "note": "1s of C in C6H18N3Zr, bonded to 3 H and N; its own record has a doubt; its sort is unchecked against measurements", "r²SCAN": 290.43, "HSE06": 290.48, "PBEsol": 290.38}, {"member": "hydroxylated wurtzite ZnO(0001), with 5.6 bridging OH per nm²", "note": "1s of C in C6H18N3Zr, bonded to 3 H and N; its own record has a doubt; its sort is unchecked against measurements", "r²SCAN": 288.64, "HSE06": 288.67, "PBEsol": 288.61}, {"member": "hydroxylated wurtzite ZnO(10-10), with 3.0 terminal OH, 3.0 bridging OH and 3.0 H₂O per nm²", "note": "1s of C in C6H18N3Zr, bonded to 3 H and N; its sort is unchecked against measurements", "r²SCAN": 289.96, "HSE06": 290.04, "PBEsol": 289.88}, {"member": "hydroxylated α-Al₂O₃(0001), with 15.3 bridging OH per nm²", "note": "1s of C in C6H18N3Zr, bonded to 3 H and N; its sort is unchecked against measurements", "r²SCAN": 289.4, "HSE06": 289.39, "PBEsol": 289.39}, {"member": "hydroxylated β-Ga₂O₃(010), with 5.8 terminal OH and 5.8 bridging OH per nm²", "note": "1s of C in C6H18N3Zr, bonded to 3 H and N; its own record has a doubt; its sort is unchecked against measurements", "r²SCAN": 290.15, "HSE06": 290.17, "PBEsol": 290.11}, {"member": "α-cristobalite SiO₂(101) with 4.9 NH₂ per nm²", "note": "1s of C in C6H18N3Zr, bonded to 3 H and N; its sort is unchecked against measurements", "r²SCAN": 289.74, "HSE06": 289.76, "PBEsol": 289.7}, {"member": "α-cristobalite SiO₂(101) with 4.9 single silanols per nm²", "note": "1s of C in C6H18N3Zr, bonded to 3 H and N; its sort is unchecked against measurements", "r²SCAN": 290.67, "HSE06": 290.7, "PBEsol": 290.62}, {"member": "β-Si₃N₄(0001) with 6.0 NH₂ and 6.0 NH per nm²", "note": "1s of C in C6H18N3Zr, bonded to 3 H and N; its sort is unchecked against measurements", "r²SCAN": 289.17, "HSE06": 289.18, "PBEsol": 289.16}], "agreement": {"margin": 0.1, "all methods": {"on_each_member's_sign": {"agree": 20, "disagree": 0}, "on_each_pair's_order": {"agree": 175, "disagree": 0, "too_close_to_tell": 15}}, "HSE06 against r²SCAN": {"on_each_member's_sign": {"agree": 20, "disagree": 0}, "on_each_pair's_order": {"agree": 175, "disagree": 0, "too_close_to_tell": 15}, "mean_difference": 0.0255, "mean_absolute_difference_as_percent_of_the_mean_size": 0.0, "mean_absolute_difference_in_changes_between_members_as_percent_of_their_mean_size": 2.6}, "PBEsol against r²SCAN": {"on_each_member's_sign": {"agree": 20, "disagree": 0}, "on_each_pair's_order": {"agree": 177, "disagree": 0, "too_close_to_tell": 13}, "mean_difference": -0.05, "mean_absolute_difference_as_percent_of_the_mean_size": 0.0, "mean_absolute_difference_in_changes_between_members_as_percent_of_their_mean_size": 3.4}}}, {"quantity": "shift from the substrate's own line, of a surface atom that the species has changed, in eV", "methods_and_checks": ["Plane-wave PAW DFT in VASP 6.6.1, as the difference of total energies with and without a core hole, corrected on a surface for the hole's periodic images. Each functional takes the same structure, which r²SCAN+rVV10 in our DFT code relaxed, mostly from a learned potential's proposal. Each element's binding energies are tied to one measured line, so the functionals' agreement on their size shows little, and it's their changes between members that test them. The runs have a frozen core, and on our test molecules r²SCAN's 2p shifts of Al, Si, P and S were on average 6 to 7% larger than all-electron PySCF's, by up to 0.6 eV, and some metals' were off by as large a share or more. A small shift whose initial- and final-state parts nearly cancel can be off by a larger one. A member with unlike atoms of an element gives the sort that its note names. Unless the quantity names an element, that atom can be of another element from one member to the next, as the one that binds comes first. Outside metals each face has its own zero, its vacuum level, so a change of binding energy between faces includes that of their potentials, and spectra wouldn't show it as it stands. Members can differ in their site and coverage, and their own records have the known errors."], "members": [{"member": "Ge(100)-(2×1), with one H on each dimer atom", "note": "3d5/2 of surface Ge bonded to 3 Ge, and to Zr of the species; its sort is unchecked against measurements", "HSE06": -0.34, "PBEsol": -0.35}, {"member": "Si(100)-(2×1), with one H on each dimer atom", "note": "2p3/2 of surface Si bonded to 3 Si, and to Zr of the species; its sort is unchecked against measurements", "r²SCAN": -0.4, "HSE06": -0.36, "PBEsol": -0.34}, {"member": "Si₀.₅Ge₀.₅(100)-(2×1), with one H on each dimer atom", "note": "2p3/2 of surface Si bonded to Si and 2 Ge, and to Zr of the species; its sort is unchecked against measurements", "r²SCAN": -0.42, "PBEsol": -0.37}, {"member": "TiN(111), with a full layer of NH in the places of the next N", "note": "1s of surface N bonded to 3 Ti, and to Zr of the species; its sort is unchecked against measurements", "r²SCAN": -1.34, "RPBE": -1.33, "PBEsol": -1.33}, {"member": "amorphous HfO₂ with 6.7 OH per nm²", "note": "1s of surface O bonded to 2 Hf, and to Zr of the species; its sort is unchecked against measurements", "r²SCAN": 0.05, "HSE06": 0.07, "PBEsol": 0.0}, {"member": "amorphous Ta₂O₅ with 4.7 OH per nm²", "note": "1s of surface O bonded to Ta, and to Zr of the species; its own record has a doubt; its sort is unchecked against measurements", "r²SCAN": -0.59, "HSE06": -0.66, "PBEsol": -0.6}, {"member": "chlorinated α-Al₂O₃(0001), with 5.1 terminal Cl and 5.1 bridging OH per nm²", "note": "1s of surface O bonded to 3 Al, and to Zr of the species; its sort is unchecked against measurements", "r²SCAN": 0.06, "HSE06": 0.1, "PBEsol": 0.04}, {"member": "hydroxylated anatase TiO₂(001), with 4.7 terminal OH per nm²", "note": "2p3/2 of surface Ti bonded to 5 O, and to N of the species; its own record has a doubt; its sort is unchecked against measurements. Its energy was slow to settle, probably as electrons drifted into a level that the hole pulls down, so every functional's value may include some or all of that transfer.", "HSE06": -0.43, "PBEsol": -0.33}, {"member": "hydroxylated hexagonal La₂O₃(0001), with 10.0 OH per nm²", "note": "1s of surface O bonded to 2 La, and to Zr of the species; its own record has a doubt; its sort is unchecked against measurements. Its energy was slow to settle, as La₂O₃'s is without a hole too.", "r²SCAN": 0.25, "HSE06": 0.27, "PBEsol": 0.18}, {"member": "hydroxylated monoclinic HfO₂(-111), with 2.3 terminal OH and 2.3 bridging OH per nm²", "note": "4f7/2 of surface Hf bonded to 6 O, and to N of the species; its sort is unchecked against measurements", "r²SCAN": -0.04, "HSE06": -0.01, "PBEsol": -0.06}, {"member": "hydroxylated monoclinic HfO₂(-111), with 2.3 terminal OH, 2.3 bridging OH and 2.3 H₂O per nm²", "note": "1s of surface O bonded to H and Hf, and to Zr of the species; its own record has a doubt; its sort is unchecked against measurements", "r²SCAN": 1.78, "HSE06": 1.81, "PBEsol": 1.62}, {"member": "hydroxylated monoclinic ZrO₂(-111), with 4.5 bridging OH per nm²", "note": "3d5/2 of surface Zr bonded to 6 O, and to N of the species; its sort is unchecked against measurements", "r²SCAN": -0.09, "HSE06": -0.07, "PBEsol": -0.09}, {"member": "hydroxylated monoclinic ZrO₂(001), with 7.5 bridging OH per nm²", "note": "1s of surface O bonded to 2 Zr, and to Zr of the species; its own record has a doubt; its sort is unchecked against measurements", "r²SCAN": -0.43, "HSE06": -0.43, "PBEsol": -0.42}, {"member": "hydroxylated wurtzite ZnO(0001), with 5.6 bridging OH per nm²", "note": "1s of surface O bonded to Zn, and to Zr of the species; its own record has a doubt; its sort is unchecked against measurements. Its polar slab has a field that, by a PBEsol test of one ending, lowers the top's lines against the substrate's own by roughly 0.2 eV, which can be most of a shift.", "r²SCAN": -0.74, "HSE06": -0.71, "PBEsol": -0.75}, {"member": "hydroxylated wurtzite ZnO(10-10), with 3.0 terminal OH, 3.0 bridging OH and 3.0 H₂O per nm²", "note": "1s of surface O bonded to H and Zn, and to Zr of the species; the mean of 1 at 0.51 and 1 at 1.53 in r²SCAN; its sort is unchecked against measurements", "r²SCAN": 1.02, "HSE06": 1.06, "PBEsol": 0.91}, {"member": "hydroxylated α-Al₂O₃(0001), with 15.3 bridging OH per nm²", "note": "1s of surface O bonded to 2 Al, and to Zr of the species; its sort is unchecked against measurements", "r²SCAN": -0.73, "HSE06": -0.69, "PBEsol": -0.7}, {"member": "hydroxylated β-Ga₂O₃(010), with 5.8 terminal OH and 5.8 bridging OH per nm²", "note": "1s of surface O bonded to H and Ga, and to Zr of the species; the mean of 1 at 0.60 and 1 at 1.33 in r²SCAN; its own record has a doubt; its sort is unchecked against measurements", "r²SCAN": 0.97, "HSE06": 0.96, "PBEsol": 0.89}, {"member": "α-cristobalite SiO₂(101) with 4.9 single silanols per nm²", "note": "1s of surface O bonded to Si, and to Zr of the species; its sort is unchecked against measurements", "r²SCAN": -1.74, "HSE06": -1.73, "PBEsol": -1.67}, {"member": "β-Si₃N₄(0001) with 6.0 NH₂ and 6.0 NH per nm²", "note": "1s of surface N bonded to H and Si, and to Zr of the species; its sort is unchecked against measurements", "r²SCAN": -0.3, "HSE06": -0.27, "PBEsol": -0.28}]}]}